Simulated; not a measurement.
{"formula": "Ta6CrRu5", "space_group": "Cmmm", "property": "Bader charges", "method": {"name": "r²SCAN, with Bader's analysis of the density", "program": "our DFT code", "known_error": "In our tests on over 100 crystals, our DFT code's and VASP's mean charges of an element differed by 0.01 e in the median, and by about 0.3 e at most, in perchlorates, where our DFT code's match a calculation with all the electrons."}, "notes": ["Sites are numbered by element in the order of the structure's list, and are given only where an element's atoms differ by 0.05 e or more.", "A Bader charge is not an oxidation state: in a salt it's usually smaller, and in an alloy it also counts how the atoms share the space.", "Our own script averages the atoms' charges, and gives any maximum of the density on a bond between two like atoms of a non-metal or metalloid to those atoms.", "Electrons between the atoms, as in an electride, count as an atom's unless the density has a maximum there.", "The values leave out spin–orbit coupling.", "The remaining notes are on the crystal's structure and ground state.", "r²SCAN puts the magnetic metals Cr, Fe and Co too low in energy beside many of their compounds, so one that has been made can seem unstable, most of all where that element is among its competing phases."], "caution": "The crystal's structure or ground state is in some doubt; see the notes after the results.", "values": {"mean_charges_e": {"Ta": 1.06, "Cr": -0.15, "Ru": -1.25}, "charges_of_unlike_sites_e": {"Ta1": 0.97, "Ta2": 1.11, "Ru1": -1.31, "Ru2": -1.3, "Ru3": -1.17}, "mean_basin_volumes_Å3": {"Ta": 13.8, "Cr": 12.6, "Ru": 18.1}}, "structure": {"cell": {"a": 4.412, "b": 13.267, "c": 6.358}, "sites": [["Ta", "4k", 0, 0, 0.2414], ["Ta", "8n", 0, 0.3377, 0.2459], ["Cr", "2b", 0.5, 0, 0], ["Ru", "2c", 0.5, 0, 0.5], ["Ru", "4i", 0, 0.1699, 0], ["Ru", "4j", 0, 0.1685, 0.5]], "relaxed_in": "r²SCAN", "starting_structure": "a calculated one from the Alexandria database"}, "ground_state": {"method": "r²SCAN", "program": "our DFT code", "energy_above_hull_meV_per_atom": 52, "magnetic_order": "ferromagnetic", "kind_of_order_is_decided_in_this_method": false}, "notes_on_the_results": {"notes": ["The remaining notes are on the crystal's structure and ground state.", "The magnetic order is undecided, since the lowest states are too close to rank with confidence. DFT often gives a metal weak moments that the real one lacks, so this one's may not be real."]}, "run_times": {"this_property": ["Our DFT code, r²SCAN single point with Bader charges (12 atoms, 480 k-points, spin-polarised): 70 s on 16 vCPUs (AMD EPYC)."]}}